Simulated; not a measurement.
{"formula": "LiCe2HO3", "space_group": "Immm", "property": "refractive index and optical absorption", "method": {"name": "r²SCAN by independent particles, moved to HSE06's gap, without excitons, local fields, phonons or spin–orbit coupling", "program": "dft", "known_error": "We have no test on magnets, and in our tests on 54 other crystals with direct gaps over 1.2 eV, it missed the refractive index measured below the gap by 3% on average."}, "notes": ["Spin–orbit coupling, which is left out, splits a partly filled f shell, and may change the gap and this spectrum markedly.", "The onsets share the error of HSE06's gap. We have no test on such magnets, and in our tests on 44 magnetic insulators of 3d metals HSE06 missed the measured gap by 0.7 eV on average.", "The remaining notes are on the crystal's structure and ground state.", "r²SCAN leaves the 4f electron of trivalent Ce at the Fermi level, which can make an insulator a metal. A partly filled 4f shell has several states in r²SCAN, and a calculation can end in one that is up to 0.1 eV per atom above the lowest.", "Beside the open 4f shell of trivalent Ce, Eu or Yb, the gap in r²SCAN usually opens at the 4f levels, and was 4 to 8 times too narrow in our tests on five oxides.", "r²SCAN can choose the wrong magnetic order, or give one to a crystal that really has none."], "caution": "Some of these results are doubtful; see the notes after them.", "values": {"refractive_index_at_long_wavelengths": 2.4, "electronic_permittivity": 5.74, "refractive_index_at_589_nm": 2.62, "refractive_index_at_589_nm_by_polarisation": {"along a": 2.58, "along b": 2.69, "along c": 2.68}, "birefringence_at_long_wavelengths": 0.336, "birefringence_at_589_nm": 0.111, "abbe_number": null, "onset_of_direct_absorption_at_1_per_μm_eV": 1.87, "onset_above_band_gap_eV": 0.01, "onset_of_direct_absorption_at_10_per_μm_eV": 1.9, "direct_absorption_at_589_nm_per_μm": 12, "efficiency_of_an_ideal_solar_cell_0.5_μm_thick_by_direct_absorption_percent": 25.5}, "structure": {"cell": {"a": 3.505, "b": 3.734, "c": 12.737}, "sites": [["Li", "2a", 0, 0, 0], ["Ce", "4i", 0, 0, 0.363], ["O", "2d", 0.5, 0, 0.5], ["O", "4i", 0, 0, 0.1771], ["H", "2b", 0, 0.5, 0.5]], "relaxed_in": "r²SCAN", "starting_structure": "a calculated one from the Materials Project"}, "ground_state": {"method": "r²SCAN", "program": "dft", "energy_above_hull_meV_per_atom": 1, "magnetic_order": "ferromagnetic", "kind_of_order_is_decided_in_this_method": false}, "notes_on_the_results": {"notes": ["Every transition is moved up by 1.61 eV, which makes the least direct gap 1.87 eV, as in HSE06. That is also its band gap, to within 0.02 eV.", "The transition across r²SCAN's least direct gap is weak: its Kane energy 2|p|²/m is 0.06 eV, as a mean over polarisations (0.17 along a, 0.00 along b and 0.00 along c). No transition at that point up to 3.0 eV higher has a mean Kane energy of 1 eV. But absorption is strong just above that gap, so the transition across the least direct gap doesn't describe the edge.", "Some polarisation reaches 1 per μm at 1.87 eV, and at 2.17 eV all of them do, a spread of 0.30 eV. By axis, it is first reached at 1.87 eV along a, 2.17 eV along b and 1.98 eV along c.", "Up to 9 eV, the mean ε₂, smoothed, has peaks of 5.9 at 2.5 eV, 0.50 at 4.1 eV and 4.3 at 7.2 eV.", "Light of 589 nm lies above the direct gap, so the index there is the real part of a complex one, which we haven't tested and which can change fast with the wavelength. The mean index doesn't rise from 656 nm to 486, where it is 3.16 and 2.32, so it has no Abbe number.", "Sunlight (AM1.5G) offers 18.1 mA/cm² above the band gap of 1.86 eV, of which a film 500 nm thick on a mirror, with no reflection at its front, absorbs 17.8. With only the radiative loss of a perfect absorber with that gap, a film's efficiency would be 25.5%. That is as uncertain as the absorption near the edge.", "The shift exceeds the gap that it corrects, so the strength of the absorption near the edge is uncertain. Where that absorption is strong, the index is uncertain too, even at long wavelengths. In a magnet one shift for all transitions is crude, and those within an ion's own shell, which colour many such crystals, are missing. Its magnetic order, with its orbitals, has less symmetry than the given structure, and so adds to any difference between polarisations. Domains, or warmth, would average that part out. r²SCAN misplaces the f levels of Ce, so the transitions from or to them are unreliable.", "The remaining notes are on the crystal's structure and ground state.", "The magnetic order is undecided, since the lowest states are too close to rank with confidence.", "A distortion to a lower symmetry shifts atoms by up to 0.06 Å, which is averaged out in the structure that is given."]}, "run_times": {"this_property": ["HSE06 single point with band energies (14 atoms, 48 k-points, bands at 6 k-points, spin-polarised): 22 min on 16 vCPUs (AMD EPYC).", "r²SCAN single point with independent-particle optics (14 atoms, 576 k-points, 87 empty bands, spin-polarised): 24 min on 32 vCPUs (Intel Xeon).", "r²SCAN single point with independent-particle optics (14 atoms, 576 k-points, 1 k-point for the optics, 65 empty bands, spin-polarised): 3.5 min on 16 vCPUs (AMD EPYC).", "Together these used 20 vCPU-hours."]}}